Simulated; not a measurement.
{"formula": "K2RhNp3O12", "space_group": "P1", "property": "relaxed structure and formation energy", "method": {"name": "r²SCAN+U (U = 1 eV on Np)", "program": "dft", "known_error": "On 18 oxides and halides of Np and Pu in our tests, each left out of the fit of its elements' energies, it missed measured formation enthalpies by 0.04 eV per atom on average, but, partly against estimated enthalpies, it put some halides 0.05 to 0.27 too low."}, "notes": ["A learned potential took the relaxation's first steps, and DFT finished it. No distortion of lower symmetry was looked for, except any that an order of spins or orbitals brings, so the crystal may be unstable against one.", "The values with spin–orbit coupling rest on a further run, with no atom moved and the spins started along c. All the others leave it out.", "The hull is built from a list of measured and predicted phases of these elements, in the same method. Most of those were relaxed by a learned potential and then loosely by DFT, which in a few left the potential's cell as it was.", "The energies of the metals with a U, and of O₂, F₂ and Cl₂, each have a shift that is fitted to measured formation enthalpies.", "A label such as K1 counts that element's sites, in the structure's order.", "The formation energy is relative to bcc K, fcc Rh, Np's fitted energy and O₂'s fitted energy.", "Our list of phases has no other structure of this formula, so none was compared.", "The moments on neptunium are the spins alone, without the orbital moment, which opposes the spin and is usually as large or larger. The real moments on neptunium, and their order, may be quite different, or they may vanish.", "Neptunium has no stable isotope, so this crystal is radioactive.", "The formation energy isn't corrected for spin–orbit coupling.", "The magnetic orders were compared without spin–orbit coupling, which is strong on Rh, and can change which is lowest.", "r²SCAN+U can choose the wrong magnetic order, or give one to a crystal that really has none."], "caution": "Some of these results are doubtful; see the notes after them.", "values": {"formation_energy_eV_per_atom": -2.43, "energy_above_hull_meV_per_atom": 99, "band_gap_eV": 0.24, "gap_is_direct": false, "least_direct_gap_eV": 0.29, "density_g_per_cm3": 5.67, "volume_Å3_per_atom": 17.64, "magnetic_order": "ferrimagnetic", "kind_of_order_is_decided_in_this_method": true, "net_moment_μB_per_formula_unit": 2.0, "band_gap_with_spin_orbit_eV": 0.24, "dimensions_of_bonding": 3, "is_polar": true, "nearest_neighbours_Å": {"Np–O": 1.93, "Rh–O": 1.94, "K–O": 2.72}, "neighbours": {"K1": "6 O (5 at 2.73 to 3.03 and 1 at 3.45 Å) [4 more O at 3.79 to 3.82 Å]", "K2": "6 O at 2.72 to 3.36 Å [2 more O at 3.71 to 3.76 Å]", "Rh": "6 O at 1.94 to 2.00 Å [RhO₆ octahedron, angles 86 to 94°]", "Np1": "6 O (4 at 1.95 to 2.01 and 2 at 2.27 Å) [NpO₆ octahedron, uneven bonds, angles 87 to 94°]", "Np2 and Np3": "6 O at 1.93 to 2.26 Å [NpO₆ octahedron, uneven bonds, angles 87 to 94°]", "O1 and O5": "2 Np (1 at 1.95 to 1.96 and 1 at 2.27 Å) (135 to 136° apart) and 1 K at 2.72 to 2.87 Å", "O2 and O12": "1 Rh at 1.97 to 2.00 Å, 1 Np at 1.95 to 2.01 Å and 1 K at 2.78 to 2.80 Å", "O3 and O4": "2 Np (1 at 1.95 and 1 at 2.26 Å) (139° apart)", "O6 and O7": "1 Rh at 1.95 to 2.00 Å, 1 Np at 1.93 to 2.00 Å and 1 K at 3.36 to 3.45 Å", "O8 and O10": "2 Np at 2.02 to 2.19 Å (137° apart) and 1 K at 2.73 to 2.86 Å", "O9 and O11": "1 Rh at 1.94 to 1.95 Å, 1 Np at 2.05 Å and 2 K at 3.01 to 3.20 Å"}, "shortest_distances_of_other_pairs_Å": {"Rh–Np": 3.71, "K–Np": 3.81, "Np–Np": 3.9, "K–Rh": 3.92}, "lowest_mixture_of_other_formulas": [{"formula": "K2Np2O7", "space_group": "Imma", "share_of_atoms": 0.611, "formation_energy_eV_per_atom": -2.816, "structure_is_from": "Alexandria"}, {"formula": "NpO3", "space_group": "I4/mcm", "share_of_atoms": 0.222, "formation_energy_eV_per_atom": -2.846, "structure_is_by_analogy": true}, {"formula": "RhO2", "space_group": "P4_2/mnm", "share_of_atoms": 0.167, "formation_energy_eV_per_atom": -1.055, "structure_is_from": "the Materials Project"}], "energy_above_that_mixture_meV_per_atom": 99}, "structure": {"cell": {"a": 7.456, "b": 7.471, "c": 7.516, "alpha": 63, "beta": 62.96, "gamma": 63.89}, "sites": [["K", "1a", 0, 0, 0], ["K", "1a", 0.3531, 0.3389, 0.1799], ["Rh", "1a", 0.8091, 0.5381, 0.5897], ["Np", "1a", 0.3093, 0.5421, 0.5902], ["Np", "1a", 0.8062, 0.5406, 0.0896], ["Np", "1a", 0.8074, 0.0389, 0.5889], ["O", "1a", 0.1091, 0.4823, 0.9346], ["O", "1a", 0.112, 0.4799, 0.5271], ["O", "1a", 0.1476, 0.8387, 0.5292], ["O", "1a", 0.4687, 0.2447, 0.6506], ["O", "1a", 0.5054, 0.5887, 0.2456], ["O", "1a", 0.5072, 0.5936, 0.6604], ["O", "1a", 0.7493, 0.8432, 0.5356], ["O", "1a", 0.7587, 0.8719, 0.8974], ["O", "1a", 0.7617, 0.46, 0.8892], ["O", "1a", 0.8663, 0.2075, 0.2786], ["O", "1a", 0.8663, 0.6062, 0.291], ["O", "1a", 0.8744, 0.2323, 0.6396]], "relaxed_in": "r²SCAN+U (U = 1 eV on Np)", "before_relaxation": {"source": "a calculated one from the Alexandria database", "space_group": "R-3m", "cell": {"a": 7.848, "c": 17.78}, "sites": [["K", "6c", 0, 0, 0.3606], ["Rh", "3a", 0, 0, 0], ["Np", "9d", 0.5, 0, 0.5], ["O", "18h", 0.1238, 0.8762, 0.9382], ["O", "18h", 0.1274, 0.8726, 0.1955]]}}, "notes_on_the_results": {"notes": ["The crystal's relaxation moved far from the starting structure.", "The crystal's relaxation began in space group R-3m with 18 atoms in the primitive cell, and didn't keep that symmetry.", "Through its 6 O, Rh shares corners with 6 Np. Through its 6 O, each Np shares corners with 2 Rh and 4 Np (Np–O–Np 135 to 139°). That count leaves out K.", "Occupations of the f shells' natural orbitals, out of 1 for each spin, with U = 1 eV on Np: Np1, majority 1.00, 0.46, 0.41, 0.21, 0.18, 0.14, 0.11 and minority 0.35, 0.28, 0.17, 0.15, 0.13, 0.10, 0.00; Np3, majority 1.00, 0.46, 0.39, 0.24, 0.18, 0.13, 0.11 and minority 0.34, 0.28, 0.18, 0.15, 0.12, 0.10, 0.00; Np2, majority 1.00, 0.44, 0.38, 0.26, 0.17, 0.13, 0.11 and minority 0.35, 0.27, 0.19, 0.16, 0.11, 0.10, 0.00. These 5f orbitals are found without spin–orbit coupling, which would mix them, so the real states are combinations of them.", "The electrons with a U may settle in several states, and this is the lowest that a search found in this cell.", "The band gap is indirect, from Γ to the zone-boundary point k = (0, 0.5, 0.5). Both edges of the gap belong to the minority spin. The least direct gap within one spin lies at the zone-boundary point k = (0, 0, 0.5). Here k is in the reciprocal axes of the conventional cell.", "Spin–orbit coupling changes the gap by at most a third, and on average narrows the direct gaps by under a third of the least one, so the bands are taken not to be inverted by it.", "The crystal has moments on Rh, which has no U, and in our tests on such compounds so narrow a gap in r²SCAN+U was typically a seventh of HSE06's."]}, "run_times": {"relaxation_and_ground_state": ["The learned potential PET-OMat, first guess at the structure, which DFT may not use (18 atoms): 14 s on 4 vCPUs (AMD EPYC).", "r²SCAN+U single point, 10 runs (18 atoms): from 35 s (4×4×4 k-mesh, light settings) to 7.2 min (3×3×3 k-mesh, spin-polarised) on 4 vCPUs (Intel Xeon), summing to 25 min.", "r²SCAN+U single point, 46 runs (spin-polarised): from 16 s (18 atoms, 3×3×3 k-mesh, light settings) to 20 min (36 atoms, 216 k-points) on 16 vCPUs, summing to 2.0 h.", "r²SCAN+U single point (36 atoms, 216 k-points, spin-polarised): 15 min on 32 vCPUs (Intel Xeon).", "r²SCAN+U search for the lowest filling of the orbitals, 3 runs (18 atoms, spin-polarised, light settings): from 69 s (12 k-points) to 10 min (2×2×2 k-mesh) on 4 vCPUs (Intel Xeon), summing to 14 min.", "r²SCAN+U relaxation, 7 runs (spin-polarised): from 2.8 min (18 atoms, 5×5×5 k-mesh, 7 steps) to 79 min (36 atoms, 75 k-points, 20 steps) on 16 vCPUs, summing to 2.5 h.", "r²SCAN+U single point with band energies, 4 runs (18 atoms, spin-polarised): from 85 s (144 k-points, bands at 51 k-points) to 6.6 min (144 k-points, bands at 229 k-points) on 16 vCPUs, summing to 13 min.", "r²SCAN+U+SOC single point with band energies, 2 runs (18 atoms, 48 k-points): 20 min (bands at 16 k-points) and 62 min (with a search for the band edges over many further k-points) on 16 vCPUs (Intel Xeon).", "Together these used 108 vCPU-hours."]}}